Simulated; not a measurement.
{"formula": "Cu2BeSiS4", "space_group": "I-42m", "property": "dielectric response", "method": {"name": "r²SCAN perturbation theory, at 0 K", "program": "dft"}, "notes": ["Our six compounds of Cu had electronic permittivities 15 to 38% too high.", "The indices and the reflectance, at normal incidence, hold well below the gap and above the vibrations, and the polarisability is by Clausius and Mossotti's relation. A single permittivity is a mean over directions, and the single index and the reflectance follow from the mean electronic permittivity. The principal indices are listed lowest first, and the birefringence is their spread.", "Tensors have x along a and y in the plane of a and b, and a Born tensor is that of the atom at its site's listed position, with a row for each direction of the field.", "The listed frequencies are harmonic, at Γ and transverse, with each degenerate set given once. Stability away from Γ wasn't calculated.", "The static permittivity is for a cell that keeps its shape, so it leaves out any part from a piezoelectric strain.", "The remaining notes are on the crystal's structure and ground state.", "r²SCAN puts Cu's and Ag's filled d levels too high, so such a compound's gap is typically 0.6 to 1.1 eV too narrow, and can close."], "caution": "Some of these results are doubtful; see the notes after them.", "values": {"static_permittivity": 8.62, "electronic_permittivity": 6.58, "ionic_permittivity": 2.03, "refractive_index": 2.57, "principal_refractive_indices": [2.513, 2.513, 2.668], "birefringence": 0.155, "reflectance_below_the_gap": 0.193, "electronic_polarisability_Å3_per_formula_unit": 20.6, "static_permittivity_tensor": [[8.77, 0, 0], [0, 8.77, 0], [0, 0, 8.32]], "electronic_permittivity_tensor": [[6.32, 0, 0], [0, 6.32, 0], [0, 0, 7.12]], "born_charges_e": [{"site": "Cu", "mean": 0.53, "tensor": [[0.52, 0.07, 0], [-0.07, 0.52, 0], [0, 0, 0.55]]}, {"site": "Be", "mean": 1.93, "tensor": [[2.15, 0, 0], [0, 2.15, 0], [0, 0, 1.48]]}, {"site": "Si", "mean": 3.05, "tensor": [[3.02, 0, 0], [0, 3.02, 0], [0, 0, 3.13]]}, {"site": "S", "mean": -1.51, "tensor": [[-1.55, -0.68, 0.05], [-0.68, -1.55, 0.05], [0.23, 0.23, -1.43]]}], "infrared_active_frequencies_cm-1": [115, 125, 210, 235, 277, 288, 445, 445, 488, 570], "permittivity_that_each_adds": [0.0, 0.01, 0.03, 0.03, 0.09, 0.11, 1.38, 0.03, 0.03, 0.3], "other_optical_frequencies_cm-1": [110, 311, 329, 359, 378], "highest_polar_longitudinal_frequency_cm-1": 605}, "structure": {"cell": {"a": 5.005, "c": 10.596}, "sites": [["Cu", "4d", 0, 0.5, 0.25], ["Be", "2a", 0, 0, 0], ["Si", "2b", 0, 0, 0.5], ["S", "8i", 0.2493, 0.2493, 0.1158]], "relaxed_in": "r²SCAN", "starting_structure": "a calculated one, made by putting other elements into a structure from the Materials Project or the Crystallography Open Database and relaxing it with the learned potential PET-OMat"}, "ground_state": {"method": "r²SCAN", "program": "dft", "energy_above_hull_meV_per_atom": 35, "magnetic_order": "none"}, "notes_on_the_results": {"notes": ["The k-mesh may be coarse for the vibrations. It wasn't refined further, since a small error in their forces would change the static permittivity by under 4%.", "Of the 2.03 that the ions add to the mean permittivity, 1.38 comes from the vibration at 445 cm⁻¹ (kinetic energy 59% Be, 29% S and 12% Si) and 0.30 from that at 570 cm⁻¹ (54% Be, 27% Si and 19% S). The lowest vibration that adds 0.1 or more is at 288 cm⁻¹ (78% S and 11% Si), and adds 0.11. The polar vibrations' mean frequency, weighted by what each adds and taken over inverse squares, is 426 cm⁻¹. That leaves out those under 277 cm⁻¹, which together add only 0.08.", "The lowest optical vibration's kinetic energy is 89% Cu and 11% S, and the highest one's 54% Be, 27% Si and 19% S.", "The remaining notes are on the crystal's structure and ground state.", "The crystal lies 35 meV per atom above another structure of this formula, one from our own calculations in space group I-4."], "on_the_method": {"known_error": "In our tests against measurements, in r²SCAN, electronic permittivities over 5, in transition metals' compounds, were typically 16% too high (12 crystals), and static ones under 20 in those compounds were 13% off (10, mostly measured at room temperature)."}}, "run_times": {"this_property": ["r²SCAN DFPT Γ-point phonons, permittivity and Born charges with their ground state (8 atoms, 128 k-points, further k-points of its own for the field's response): 20 s on 16 vCPUs (AMD EPYC)."]}}